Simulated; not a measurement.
{"formula": "GdVO4", "space_group": "I4_1/amd", "property": "relaxed structure and ground state", "method": {"name": "vdW-DF-cx", "program": "VASP 6.6.1", "in_general": "The crystal is relaxed with density functional theory in VASP, a plane-wave PAW code, using vdW-DF-cx, a nonlocal van der Waals functional, with spin. DFT starts from a learned potential's guess (PET-MAD or PET-OMat) where that lies near the starting structure, and from the starting structure too where the guess goes far. A few collinear magnetic orders are tried wherever a moment survives, and the relaxation keeps the starting symmetry unless such an order lowers it. All this is at 0 K, for perfectly ordered crystals, without zero-point energy, spin–orbit coupling or a Hubbard U. VASP gives the energies, forces and stresses, and our own optimiser moves the atoms and the cell, with the stress corrected for the finite cutoff."}, "structure": {"origin_choice": 2, "cell": {"a": 7.202, "c": 6.322}, "sites": [["Gd", "4a", 0, 0.75, 0.125], ["V", "4b", 0, 0.25, 0.375], ["O", "16h", 0, 0.0666, 0.2025]], "relaxed_in": "vdW-DF-cx", "starting_structure": "a measured one from the Crystallography Open Database", "before_relaxation": {"space_group": "I4_1/amd", "origin_choice": 2, "cell": {"a": 7.19, "c": 6.33}, "sites": [["Gd", "4a", 0, 0.75, 0.125], ["V", "4b", 0, 0.25, 0.375], ["O", "16h", 0, 0.06, 0.225]]}}, "values": {"volume_Å3_per_atom": 13.66, "density_g_per_cm3": 5.51, "formation_energy_eV_per_atom": -3.108, "band_gap_eV": 2.97, "least_direct_gap_eV": 2.97, "magnetic_order": "antiferromagnetic", "net_spin_moment_μB_per_formula_unit": 0.0, "largest_atomic_spin_moment_μB": 6.82}, "measured": ["Measured at an unlisted temperature: a = 7.190 Å and c = 6.330 Å (Milligan and Vernon, Journal of Physical Chemistry 56, 145, 1952; COD 1527824). The relaxed volume is 0.2% larger. In the measured cell, the relaxed fractional coordinates put every atom within 0.15 Å of its measured place."], "notes_on_the_results": {"notes": ["Relaxed GdVO₄: space group I4_1/amd, 12 atoms in the primitive cell, 13.66 Å³ per atom, 5.51 g/cm³", "Neighbours: Gd has 8 O (4 at 2.33 and 4 at 2.46 Å) [distorted GdO₈ triangular dodecahedron]. V has 4 O at 1.71 Å [VO₄ tetrahedron, angles 101 to 114°]. O has 1 V at 1.71 Å and 2 Gd at 2.33 and 2.46 Å. The shortest Gd–V distance is 3.16 Å, Gd–Gd 3.93 Å and V–V 3.93 Å.", "DFT ends in this structure both from the starting structure and from a learned potential's guess.", "Formation energy: −3.108 eV per atom, from hcp Gd (space group P6_3/mmc, antiferromagnetic in vdW-DF-cx, unlike the real metal), bcc V (space group Im-3m) and O₂ molecules.", "Magnetism: antiferromagnetic, with no net moment. Spins are opposed in all of the Gd–Gd pairs at 3.93 Å. The spins form alternating (110) layers, 2.5 Å apart. The moments within atomic spheres, whose radii are about 0.4 of each atom's shortest bond and so grow with it, are Gd ±6.82 μB.", "This is the lowest state found from six collinear starts. On the structure relaxed from parallel spins, rougher runs with fewer k-points give the states these energies in meV per Gd, by the share of Gd–Gd pairs that are opposed: half at 3.93 Å, half at 5.95 Å and all at 5.99 Å, −3.9; half at 3.93 Å, half at 5.95 Å and half at 5.99 Å, −2.7; 3/4 at 3.93 Å, 1/4 at 5.95 Å and half at 5.99 Å, −2.4; this order (all at 3.93 Å, all at 5.95 Å and none at 5.99 Å), −2.1; parallel, 0. With the full k-points, and relaxed only where that promised a gain, this state lies 2.1 meV per Gd below parallel spins. Relaxing this order promised next to no gain, so its structure is the one to which the parallel start relaxed. The order that is lowest in the list ends 1.2 meV per Gd above this one. The list leaves out further states, from −1.4 up.", "Band gap (vdW-DF-cx): 2.97 eV, direct, at Γ."]}, "run_times": {"this_calculation": ["VASP, vdW-DF-cx single point, 8 runs (12 atoms, spin-polarised): from 57 s (3×3×3 k-mesh, light settings) to 4.2 min (128 k-points) on 16 vCPUs, summing to 18 min.", "VASP, vdW-DF-cx single point, 6 runs (24 atoms, spin-polarised): from 2.4 min (16 k-points, light settings) to 12 min (64 k-points) on 32 vCPUs, summing to 35 min.", "The learned potential PET-OMat, finite-difference Hessian to precondition DFT's relaxation, 2 runs (12 atoms): 6 to 8 s each on 4 vCPUs (AMD EPYC).", "VASP, vdW-DF-cx relaxation, 2 runs (12 atoms, 3×3×3 k-mesh, spin-polarised): 3.5 min (3 steps) and 4.9 min (5 steps) on 16 vCPUs (AMD EPYC).", "VASP, vdW-DF-cx single point with band energies (12 atoms, 128 k-points, bands at 79 k-points, spin-polarised): 8.1 min on 16 vCPUs (Intel Xeon).", "Together these used 28 vCPU-hours."]}}